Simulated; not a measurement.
{"formula": "C10H11ClO4S", "space_group": "P2_1", "property": "relaxed structure and formation energy", "method": {"name": "r²SCAN+rVV10", "program": "dft", "known_error": "On molecular and organic crystals with hydrogen in our tests, none with a Hubbard U, it put 14 formation energies 0.1 eV per atom below their measured enthalpies, and made volumes 5% too small, on average. Its competing phases and elements may have used any of our builds. Put on one zero, their energies agreed within 0.13 meV per atom in nine of ten, but about one magnetic run in fifty ended in another state."}, "notes": ["The hull is built from a list of measured and predicted phases of these elements, in the same method. Most of those were relaxed by a learned potential and then loosely by DFT, which in a few left the potential's cell as it was.", "The formation energy leaves out zero-point energy, which matters with so much hydrogen.", "The cohesive energy is relative to free atoms, and not to free molecules.", "An organic compound can lie far above the hull and still keep, since its bonds change only over high barriers.", "The groups are judged by their atoms' distances, and leave out bonds to metals.", "A label such as C1 counts that element's sites, in the structure's order.", "The formation energy is relative to graphite, H₂ molecules, O₂ molecules, orthorhombic S₈ and Cl₂ molecules.", "Our list of phases has no other structure of this formula, so none was compared.", "In a crystal of molecules, the gap in r²SCAN+rVV10 was typically 35 to 45% narrower than by G₀W₀ in our tests."], "structure": {"cell": {"a": 10.671, "b": 4.976, "c": 10.831, "beta": 111.9}, "sites": [["C", "2a", -0.0056, 0, 0.294], ["C", "2a", 0.0212, 0.1786, 0.8909], ["C", "2a", 0.0538, 0.8821, 0.2117], ["C", "2a", 0.0644, 0.1847, 0.3908], ["C", "2a", 0.185, 0.9569, 0.2276], ["C", "2a", 0.196, 0.252, 0.4054], ["C", "2a", 0.2574, 0.1404, 0.3245], ["C", "2a", 0.3285, 0.9369, 0.8504], ["C", "2a", 0.437, 0.9012, 0.794], ["C", "2a", 0.4389, 0.1068, 0.6919], ["H", "2a", 0.0246, -0.0149, 0.8442], ["H", "2a", 0.0176, 0.2735, 0.4543], ["H", "2a", 0.0278, 0.6463, 0.0382], ["H", "2a", 0.1081, 0.4469, 0.718], ["H", "2a", 0.1254, 0.2408, 0.9458], ["H", "2a", 0.2311, 0.8719, 0.1625], ["H", "2a", 0.2296, 0.941, 0.7698], ["H", "2a", 0.345, 0.1282, 0.9038], ["H", "2a", 0.3594, 0.1948, 0.3366], ["H", "2a", 0.4347, 0.0006, 0.6021], ["H", "2a", 0.4668, 0.7205, 0.2686], ["O", "2a", 0.2033, 0.672, 0.5545], ["O", "2a", 0.3267, 0.2887, 0.6643], ["O", "2a", 0.4108, 0.5454, 0.5157], ["O", "2a", 0.4789, 0.2254, 0.1737], ["S", "2a", 0.2888, 0.4698, 0.5331], ["Cl", "2a", 0.3298, 0.6764, 0.9624]], "relaxed_in": "r²SCAN+rVV10", "before_relaxation": {"source": "a measured one from the Crystallography Open Database", "space_group": "P2_1", "cell": {"a": 10.888, "b": 5.095, "c": 10.923, "beta": 111.16}, "sites": [["C", "2a", 0.0034, 0, 0.2968], ["C", "2a", 0.0105, 0.1827, 0.8853], ["C", "2a", 0.0627, 0.8842, 0.2157], ["C", "2a", 0.0697, 0.1784, 0.3923], ["C", "2a", 0.1906, 0.9568, 0.233], ["C", "2a", 0.1994, 0.243, 0.4087], ["C", "2a", 0.2602, 0.1322, 0.3284], ["C", "2a", 0.3271, 0.9382, 0.8497], ["C", "2a", 0.4351, 0.9048, 0.7932], ["C", "2a", 0.4375, 0.1049, 0.6923], ["H", "2a", 0.006, 0.0118, 0.8427], ["H", "2a", 0.028, 0.2564, 0.4462], ["H", "2a", 0.029, 0.6701, 0.0476], ["H", "2a", 0.0846, 0.4543, 0.7143], ["H", "2a", 0.1029, 0.2351, 0.927], ["H", "2a", 0.2313, 0.8831, 0.1774], ["H", "2a", 0.2405, 0.9429, 0.777], ["H", "2a", 0.3394, 0.1076, 0.897], ["H", "2a", 0.3483, 0.1773, 0.3394], ["H", "2a", 0.4342, 0.0144, 0.611], ["H", "2a", 0.4795, 0.7067, 0.2739], ["O", "2a", 0.2027, 0.6509, 0.5553], ["O", "2a", 0.3253, 0.2825, 0.6631], ["O", "2a", 0.4073, 0.5349, 0.5173], ["O", "2a", 0.4819, 0.2359, 0.1743], ["S", "2a", 0.2881, 0.4569, 0.535], ["Cl", "2a", 0.3281, 0.6791, 0.959]]}}, "values": {"formation_energy_eV_per_atom": -0.318, "energy_above_hull_meV_per_atom": 247, "cohesive_energy_eV_per_atom": 4.71, "band_gap_eV": 4.19, "gap_is_direct": false, "least_direct_gap_eV": 4.21, "density_g_per_cm3": 1.63, "volume_Å3_per_atom": 9.88, "magnetic_order": "none", "covalent_groups_of_non_metals_per_formula_unit": {"C10H11ClO4S": 1}, "dimensions_of_bonding": 0, "is_polar": true, "nearest_neighbours_Å": {"C–H": 1.08, "C–O": 1.21, "C–C": 1.38, "O–S": 1.43, "C–Cl": 1.77}, "neighbours": {"C1, C4, C5 and C7": "1 H at 1.08 to 1.09 Å and 2 C at 1.38 to 1.40 Å (C–C–C 119 to 121°)", "C2": "3 H at 1.09 Å and 1 C at 1.50 Å", "C3": "3 C (2 at 1.40 and 1 at 1.50 Å)", "C6": "2 C at 1.39 Å (122° apart) and 1 S at 1.75 Å", "C8": "2 H at 1.09 Å (109° apart), 1 C at 1.51 Å and 1 Cl at 1.77 Å (C–C–Cl 112°)", "C9": "1 O at 1.21 Å and 2 C at 1.51 Å", "C10": "2 H at 1.09 Å (109° apart), 1 O at 1.44 Å and 1 C at 1.51 Å (O–C–C 110°)", "H1, H2, H3, H4, H5, H6, H7, H8, H9, H10 and H11": "1 C at 1.08 to 1.09 Å", "O1 and O3": "1 S at 1.43 Å", "O2": "1 C at 1.44 Å and 1 S at 1.60 Å (C–O–S 117°)", "O4": "1 C at 1.21 Å", "S": "3 O (2 at 1.43 and 1 at 1.60 Å) and 1 C at 1.75 Å", "Cl": "1 C at 1.77 Å"}, "lowest_mixture_of_other_formulas": [{"formula": "(H3O)Cl·3H2O", "space_group": "P2_1", "share_of_atoms": 0.518, "formation_energy_eV_per_atom": -1.045, "structure_is_by_analogy": true}, {"formula": "C", "share_of_atoms": 0.352}, {"formula": "CH4", "space_group": "I-43m", "share_of_atoms": 0.093, "formation_energy_eV_per_atom": -0.258, "structure_is_from": "the Materials Project"}, {"formula": "S", "share_of_atoms": 0.037}], "energy_above_that_mixture_meV_per_atom": 247}, "measured": ["Measured at 150 K: a = 10.888 Å, b = 5.095 Å, c = 10.923 Å and β = 111.16° (Howard et al., Acta Crystallographica C, 1994; COD 2010196). The relaxed volume is 5.6% smaller. In the measured cell, the relaxed fractional coordinates put every atom but H within 0.12 Å of its measured place, and every H within 0.26 Å. A measured place of H is often rough, above all where it was found with X-rays, which hardly see H and put it too near the atom that it is bonded to."], "notes_on_the_results": {"notes": ["DFT reaches this structure both by itself and after a learned potential has taken the relaxation's first steps. No distortion of lower symmetry was looked for, except any that an order of spins or orbitals brings, so the crystal may be unstable against one.", "Its volume ends 6% smaller than in the measured structure from which it began. The calculation leaves out thermal and zero-point expansion.", "The strongest bonds, judged by their lengths, form separate C₁₀H₁₁O₄SCl groups, and the shortest contact between those is H–O at 2.38 Å. Between atoms other than H it is O–O at 3.06 Å.", "No moments survive from a start with parallel spins.", "The band gap is indirect, from a point near k = (0, 0.43, 0) to the zone-boundary point k = (0.5, 0.5, 0). The least direct gap lies at a point near k = (0.5, 0.46, −0.04). Here k is in the reciprocal axes of the conventional cell."]}, "run_times": {"relaxation_and_ground_state": ["The learned potential PET-MAD, first guess at the structure, which DFT may not use (54 atoms): 35 s on 4 vCPUs (AMD EPYC).", "r²SCAN+rVV10 single point, 2 runs (54 atoms, 24 k-points, spin-polarised): 17 to 27 s each on 16 vCPUs.", "r²SCAN+rVV10 relaxation, 3 runs (54 atoms): from 26 s (12 k-points, 13 steps) to 43 s (24 k-points, 14 steps) on 16 vCPUs (AMD EPYC), summing to 95 s.", "r²SCAN+rVV10 single point with band energies, 3 runs (54 atoms, 24 k-points): from 20 s (bands at 25 k-points) to 35 s (bands at 73 k-points) on 16 vCPUs, summing to 77 s.", "Together these used 60 vCPU-minutes."]}}